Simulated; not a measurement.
{"formula": "BaGd2CuO5", "space_group": "Pnma", "property": "the electronic and static permittivities, Born charges and optical vibrations at Γ", "method": {"name": "the dielectric response, starting from the crystal as relaxed in HSE06", "program": "our DFT code", "as_run": ["Our DFT code calculated the response to a field and the vibrations at Γ by perturbation theory in HSE06, for the relaxed crystal, in its magnetic order. The force constants come from a coarser k-mesh than usual, on which soft polar vibrations come out too soft."], "in_general": "Perturbation theory gives the electronic permittivity and, except in most magnets, the Born charges. Where it can't take the ground state's functional, another stands in. Harmonic vibrations give the ions' part. Against measurements, r²SCAN's electronic permittivity was typically 5% off (HSE06's 2%), at worst 31% high or 66% low, and the top frequency 3%. Across 120 crystals, r²SCAN's static permittivity was typically 4% off below 20, and 21% above. Our DFT code gives the electrons' response and force constants. A repeat uses VASP. Our own scripts take slopes where runs give only forces or Berry phases, impose symmetry and sum rules, find the modes, and apply Gonze and Lee's formulas."}, "notes": ["Our DFT code calculated the response to a field and the vibrations at Γ by perturbation theory in HSE06, for the relaxed crystal, in its magnetic order. The force constants come from a coarser k-mesh than usual, on which soft polar vibrations come out too soft."], "caution": "Some of these results are doubtful; see the notes after them.", "structure": {"cell": {"a": 12.288, "b": 5.713, "c": 7.252}, "sites": [["Ba", "4c", 0.0944, 0.25, 0.0681], ["Gd", "4c", 0.2121, 0.25, 0.6131], ["Gd", "4c", 0.4262, 0.25, 0.8943], ["Cu", "4c", 0.3397, 0.25, 0.2835], ["O", "4c", 0.402, 0.25, 0.5773], ["O", "8d", 0.0682, 0.5095, 0.6649], ["O", "8d", 0.228, 0.0069, 0.3511]], "relaxed_in": "HSE06", "starting_structure": "a calculated one from the Materials Project"}, "values": {"electronic_permittivity": null, "static_permittivity": null, "refractive_index": null, "birefringence": null, "lowest_optical_vibration_at_Γ_in_cm⁻¹": null, "highest_vibration_at_Γ_without_the_longitudinal_shift_in_cm⁻¹": null, "highest_vibration_at_Γ_with_the_longitudinal_shift_in_cm⁻¹": null}, "notes_on_the_results": {"notes": ["This tool's values are printed only as calculated, and are too unsure to count as results. The response to a field didn't converge with the k-points of our usual mesh, and a run on a finer one gave no result.", "Electronic permittivity ε∞, with the ions held: 4.43 along a, 4.34 along b and 4.17 along c, with a mean of 4.31. Well below the gap and above the vibrations, the mean gives a refractive index of 2.077, and the birefringence is 0.062.", "Born charges in e, as means over directions, with their range over an element's sites: Ba +2.80, Gd +3.77 to +4.03, Cu +1.81, O −2.63 to −2.42.", "Static permittivity, with the ions free and the cell held: 18.5 along a, 21.1 along b and 22.2 along c, with a mean of 20.6. Of the 16.3 that the ions add to the mean, 2.15 comes from the vibration at 257 cm⁻¹ (kinetic energy 53% O, 32% Gd and 13% Cu), 2.08 from that at 81 cm⁻¹ (77% Ba and 13% Gd) and 1.74 from that at 80 cm⁻¹ (61% Ba and 24% O). The polar vibrations' mean frequency, weighted by what each adds and taken over inverse squares, is 134 cm⁻¹.", "Optical vibrations at Γ, without the longitudinal shift, run from 56 to 605 cm⁻¹, and number 105. The lowest one's kinetic energy is 72% Ba and 22% Gd, and the highest one's 100% O. With the field that a long polar wave brings, the highest frequency in any direction is 610 cm⁻¹."], "on_the_method": {"caveats": ["This tool's values are printed only as calculated, and are too unsure to count as results."]}}, "run_times": {"this_calculation": ["Our DFT code, HSE06 DFPT Γ-point phonons with their ground state (36 atoms, 8 k-points, spin-polarised): 2.7 h on 32 vCPUs (AMD EPYC).", "Our DFT code, HSE06 single point (36 atoms, 12 k-points, spin-polarised): 3.3 min on 16 vCPUs (Intel Xeon).", "Our DFT code, HSE06 DFPT permittivity and Born charges with their ground state (36 atoms, 12 k-points, spin-polarised): 39 min on 32 vCPUs (AMD EPYC).", "Our DFT code, HSE06 DFPT permittivity and Born charges with their ground state, unfinished (36 atoms, 40 k-points, spin-polarised): 10 h on 32 vCPUs (AMD EPYC).", "Together these used 429 vCPU-hours."]}}